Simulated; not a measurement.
{"formula": "Ti2TaPt", "space_group": "Ama2", "property": "orbital make-up of the electronic states", "method": {"name": "r²SCAN, with Löwdin's projections of the states", "program": "our DFT code", "known_error": "In our tests on 61 crystals, our DFT code and VASP agreed within 0.05 eV on a centre and 1 point on a share nine times in ten, but another choice of orbitals often changes a share by 10 to 60% of itself, and typically moves a centre by 0.1 eV, or by 0.3 for an early metal's d and 0.7 for a metal's p."}, "notes": ["Our DFT code projects the states on free atoms' orbitals, made orthogonal by Löwdin's method, and our own script averages over energy, so counts and shares are approximate.", "A shell's centre is the mean energy of the middle 80% of its filled states, over all its element's atoms, and its marks are the means around their 10% and 90% points. Its count includes its share of the bonds, so a formally empty shell has one too.", "Energies are from the Fermi level, and states are counted down to −12 eV, or −17 for Ti 3d and Ta 5d. A shell may have gaps between its marks, so its centre is a mean and needn't be a level. Weight in a distant band can pull a mark far out, and the centre too.", "Densities of states are of both spins, and are converged to about 5%, except beside narrow peaks and in dips. Those at the Fermi level are averaged over about 0.1 eV, so beside a steep edge they take in its tail.", "The rest of the states lies in shells that aren't named, such as most elements' outer s, or in no orbital, as between the atoms. Most metals' empty p shells aren't projected on, so their neighbours' counts and shares take in part of that weight.", "These states are calculated without spin–orbit coupling, which would split Pt 5d and Ta 5d."], "caution": "The crystal's structure or ground state is in some doubt; see the notes after the results.", "structure": {"cell": {"a": 5.056, "b": 7.178, "c": 7.163}, "sites": [["Ti", "4a", 0, 0, 0], ["Ti", "4b", 0.25, 0.1234, 0.3703], ["Ta", "4b", 0.25, 0.3742, 0.1197], ["Pt", "4b", 0.25, 0.2487, 0.7473]], "relaxed_in": "r²SCAN", "starting_structure": "a calculated one from the Open Quantum Materials Database"}, "values": {"filled_shells": {"Ti 3d": {"electrons_per_atom": 2.9, "centre_eV": -1.45, "lower_mark_eV": -4.5, "upper_mark_eV": -0.3}, "Ta 5d": {"electrons_per_atom": 4.1, "centre_eV": -2.05, "lower_mark_eV": -4.9, "upper_mark_eV": -0.5}, "Pt 5d": {"electrons_per_atom": 8.8, "centre_eV": -4.3, "lower_mark_eV": -5.0, "upper_mark_eV": -2.7}}, "states_at_the_fermi_level_per_eV_per_atom": 0.7, "mean_states_per_eV_per_atom_in_ranges_from_the_fermi_level": {"−1.5 to 0 eV": 1.26, "−0.3 to 0 eV": 0.79, "0 to 0.3 eV": 0.56, "0 to 1.5 eV": 0.94}, "shares_at_the_fermi_level_percent": {"Ti 3d": 55, "Ta 5d": 24, "Pt 5d": 8, "the rest": 13}, "states_at_the_fermi_level_per_eV_per_atom_of_its_element": {"Ti 3d": 0.78, "Ta 5d": 0.67, "Pt 5d": 0.22}}, "ground_state": {"method": "r²SCAN", "program": "our DFT code", "energy_above_hull_meV_per_atom": 0, "magnetic_order": "antiferromagnetic", "kind_of_order_is_decided_in_this_method": false}, "notes_on_the_results": {"notes": ["Within 1.5 eV of the Fermi level the density of states, per eV and atom and averaged over about 0.1 eV, is highest (1.71) at −1.10 eV. It stays above half of that from −1.58 to −0.23 eV, which reaches beyond those 1.5 eV. Within 1.5 eV of the Fermi level it is lowest (0.47) at +0.25 eV.", "The remaining notes are on the crystal's structure and ground state.", "The magnetic order is undecided, since the lowest states are too close to rank with confidence. Only some starts reach its moments, and DFT often gives such a metal moments that the real one lacks, so this one's may not be real."]}, "run_times": {"this_property": ["Our DFT code, r²SCAN single point with density of states (16 atoms, 7×7×7 k-mesh, 13×13×13 k-mesh for the density of states, spin-polarised): 6.4 min on 16 vCPUs (Intel Xeon)."]}}